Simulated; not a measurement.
{"formula": "CuIn2PS2", "space_group": "I-4m2", "property": "elastic stiffness", "method": {"name": "r²SCAN, from the stresses under strains of about 1% with the atoms relaxed, at 0 K", "program": "dft", "known_error": "In our tests of r²SCAN on semiconductors and insulators without moments, the bulk modulus was typically 6% from the measured one (167 crystals), and the shear modulus 4%, mostly too high (57)."}, "notes": ["The constants are the independent ones, in Voigt's notation, with x along a and y in the plane of a and b.", "The first three moduli are a polycrystal's, as Hill's means of Reuss's and Voigt's bounds, and they give the sound speeds and the Debye temperature. The hydrostatic bulk modulus is a single crystal's, in the limit of zero pressure. The minimum conductivity is Cahill's estimate of what vibrations alone would carry in the same solid fully disordered, at high temperature, and isn't the crystal's.", "An elastically stable crystal can still have unstable vibrations.", "The remaining notes are on the crystal's structure and ground state.", "r²SCAN puts Cu's and Ag's filled d levels too high, so such a compound's gap is typically 0.6 to 1.1 eV too narrow, and can close."], "structure": {"cell": {"a": 4.039, "c": 16.707}, "sites": [["Cu", "2a", 0, 0, 0], ["In", "4e", 0, 0, 0.3409], ["P", "2c", 0, 0.5, 0.25], ["S", "4f", 0, 0.5, 0.5699]], "relaxed_in": "r²SCAN", "starting_structure": "a calculated one, made by putting other elements into a structure from the Materials Project or the Crystallography Open Database and relaxing it with the learned potential PET-OMat"}, "values": {"bulk_modulus_GPa": 71.1, "shear_modulus_GPa": 28.7, "young_modulus_GPa": 76.0, "poisson_ratio": 0.32, "elastically_stable": true, "elastic_constants_GPa": {"C11": 123, "C12": 34.7, "C13": 58.6, "C33": 91.0, "C44": 38.4, "C66": 17.4}, "density_g_per_cm3": 4.73, "hydrostatic_bulk_modulus_GPa": 71.0, "bulk_modulus_bounds_GPa": [71.0, 71.1], "shear_modulus_bounds_GPa": [26.4, 31.1], "universal_anisotropy_index": 0.91, "bulk_over_shear_modulus": 2.47, "young_moduli_along_x_y_z_GPa": [84.9, 84.9, 47.4], "linear_compressibilities_along_x_y_z_per_TPa": [4.35, 4.35, 5.39], "longitudinal_sound_speed_km_per_s": 4.81, "transverse_sound_speed_km_per_s": 2.46, "mean_sound_speed_km_per_s": 2.76, "debye_temperature_K": 290, "minimum_lattice_thermal_conductivity_W_per_m_K": 0.68}, "ground_state": {"method": "r²SCAN", "program": "dft", "energy_above_hull_meV_per_atom": 16, "magnetic_order": "none"}, "run_times": {"this_property": ["r²SCAN relaxation in a fixed cell for the elastic constants, 4 runs (6 atoms, 17×17×17 k-mesh): from 2.0 min (4 steps) to 6.0 min (6 steps) on 16 vCPUs (AMD EPYC), summing to 16 min."]}}